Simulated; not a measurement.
{"formula": "Y2Ge2O7", "space_group": "P4_32_12", "property": "refractive index and optical absorption", "method": {"name": "r²SCAN by independent particles, moved to HSE06's gap, without excitons, local fields, phonons or spin–orbit coupling", "program": "dft", "known_error": "In our tests on 54 crystals with direct gaps over 1.2 eV, it missed the refractive index measured below the gap by 3% on average, while Abbe numbers were about a quarter too high, and absorption near the edge was often only half the measured."}, "notes": ["The remaining notes are on the crystal's structure and ground state.", "A real form can lie above another if it is made at high pressure or temperature. DFT can also misrank two forms, as r²SCAN puts rutile above anatase, and hcp Co above bcc.", "The gap in r²SCAN is typically 20 to 30% too narrow, by our tests."], "values": {"refractive_index_at_long_wavelengths": 1.81, "electronic_permittivity": 3.29, "refractive_index_at_589_nm": 1.84, "refractive_index_at_589_nm_by_polarisation": {"across c": 1.84, "along c": 1.82}, "birefringence_at_long_wavelengths": 0.019, "birefringence_at_589_nm": 0.02, "abbe_number": 52, "onset_of_direct_absorption_at_1_per_μm_eV": 5.87, "onset_above_band_gap_eV": 0.04, "onset_of_direct_absorption_at_10_per_μm_eV": 6.72, "direct_absorption_at_589_nm_per_μm": 0, "efficiency_of_an_ideal_solar_cell_0.5_μm_thick_by_direct_absorption_percent": 0.0}, "measured": ["Measured: refractive index 1.84."], "structure": {"cell": {"a": 6.814, "c": 12.412}, "sites": [["Y", "8b", 0.1244, 0.3528, 0.385], ["Ge", "8b", 0.0994, 0.1525, 0.8696], ["O", "4a", 0.1959, 0.1959, 0], ["O", "8b", 0.0313, 0.0771, 0.6264], ["O", "8b", 0.0626, 0.6619, 0.3214], ["O", "8b", 0.1431, 0.3152, 0.205]], "relaxed_in": "r²SCAN", "starting_structure": "a measured one from the Crystallography Open Database"}, "ground_state": {"method": "r²SCAN", "program": "dft", "energy_above_hull_meV_per_atom": 8, "magnetic_order": "none"}, "notes_on_the_results": {"notes": ["Every transition is moved up by 1.13 eV, which makes the least direct gap 5.83 eV, as in HSE06. That is also its band gap.", "The transition across r²SCAN's least direct gap, at Γ, is allowed: its Kane energy 2|p|²/m is 1.5 eV, as a mean over polarisations (0.00 across c and 4.6 along c). Another strong transition lies only 0.04 eV higher, and isn't counted.", "The polarisations' onsets lie close together: their spread, from where one reaches 1 per μm to where all do, is 0.08 eV.", "Up to 13 eV, the mean ε₂, smoothed, has peaks of 4.6 at 9.7 eV and 4.3 at 11.3 eV.", "The onsets share the error of HSE06's gap. In our tests on crystals other than halides to which it gave 4 to 6 eV, HSE06 missed 14 measured band gaps by 0.4 eV on average, nearly always too narrow, and 28 edges of absorption by as much, either way.", "The remaining notes are on the crystal's structure and ground state.", "The crystal lies 8 meV per atom above another structure of this formula, one from the Materials Project in space group Fd-3m."]}, "run_times": {"this_property": ["HSE06 single point (44 atoms, 8 k-points): 62 s on 16 vCPUs (AMD EPYC).", "r²SCAN single point with independent-particle optics (44 atoms, 36 k-points, 166 empty bands): 5.0 min on 16 vCPUs (AMD EPYC).", "r²SCAN single point with independent-particle optics (44 atoms, 36 k-points, 1 k-point for the optics, 120 empty bands): 52 s on 4 vCPUs (AMD EPYC).", "Together these used 99 vCPU-minutes."]}}